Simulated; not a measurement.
{"formula": "MgPuI4", "space_group": "P2/m", "property": "magnetic ground state among collinear orders", "method": {"name": "r²SCAN+rVV10", "program": "dft", "known_error": "On compounds of Ce, Yb and the actinides in our tests, it told rightly whether a magnet has a net moment or is an antiferromagnet in 29 of 41, and gave moments to 30 of 43 that have no magnetic order."}, "notes": ["The moments are spins alone, and a site's is that within a sphere whose radius is about 0.4 of its atom's shortest bond.", "The values with spin–orbit coupling rest on a further run, with no atom moved and the spins started along c. All the others leave it out. A small change in an actinide's spin doesn't show that the coupling matters little.", "The polarisation is averaged over about 0.1 eV.", "A partly filled 5f shell has several states in r²SCAN, and a calculation can end in one that is up to 0.1 eV per atom above the lowest, with another gap and another ranking of the magnetic orders. In our tests, r²SCAN's volumes for metals with moments on plutonium ran from 6% too small to 10% too large. In our tests, r²SCAN put plutonium's dihalides, Pu₂Cl₅ and Pu₂Br₅ 50 to 150 meV per atom below mixtures of the metal and the trihalide. That is doubtful, since a study of the phase diagram of Pu and PuCl₃ found no lower chloride (Los Alamos report LADC-5728).", "The moments on plutonium are the spins alone, without the orbital moment, which opposes the spin and is usually as large or larger. The real moments on plutonium, and their order, may be quite different, and in many such metals they vanish. With five 5f electrons plutonium's real moment is about 1 μB at most, and with six it is zero, so a larger spin here doesn't mean a larger real moment.", "Without a U, r²SCAN+rVV10 can turn an insulating oxide or halide with moments into a metal.", "r²SCAN+rVV10 can give a metal moments that are too large, or that the real one lacks, and can choose the wrong order."], "caution": "Some of these results are doubtful; see the notes after them.", "values": {"magnetic_order": "ferromagnetic", "kind_of_order_is_decided_in_this_method": false, "net_moment_μB_per_formula_unit": 6.0, "magnetisation_T": 0.31, "site_moments_μB": {"Pu": 5.51}, "spin_polarisation_at_fermi_level_percent": 100, "whole_band_gap_of_the_insulating_spin_eV": 3.57, "with_spin_orbit": {"sizes_of_spin_moments_μB": {"Pu": 5.32}, "net_spin_moment_μB_per_formula_unit": 5.88}, "without_it_on_the_same_k_points": {"sizes_of_spin_moments_μB": {"Pu": 5.51}, "net_spin_moment_μB_per_formula_unit": 6.0}, "list_of_orders": [{"order": "parallel spins", "energy_meV_per_magnetic_atom": 0}, {"order": "spins opposed in none of the Pu–Pu pairs at 4.16 Å, all at 6.96 Å and none at 7.80 Å", "energy_meV_per_magnetic_atom": 0.2}, {"order": "spins opposed in none of the Pu–Pu pairs at 4.16 Å, none at 6.96 Å and all at 7.80 Å", "energy_meV_per_magnetic_atom": 1.4}, {"order": "spins opposed in none of the Pu–Pu pairs at 4.16 Å, all at 6.96 Å and all at 7.80 Å", "energy_meV_per_magnetic_atom": 1.5}, {"order": "spins opposed in all of the Pu–Pu pairs at 4.16 Å, none at 6.96 Å and all at 7.80 Å", "energy_meV_per_magnetic_atom": 161}]}, "structure": {"cell": {"a": 6.958, "b": 4.16, "c": 7.802, "beta": 92.28}, "sites": [["Mg", "1a", 0, 0, 0], ["Pu", "1f", 0, 0.5, 0.5], ["I", "2m", 0.2646, 0, 0.3089], ["I", "2n", 0.2421, 0.5, 0.8568]], "relaxed_in": "r²SCAN+rVV10", "starting_structure": "a calculated one from the Alexandria database"}, "ground_state": {"method": "r²SCAN+rVV10", "program": "dft", "energy_above_hull_meV_per_atom": 45}, "notes_on_the_results": {"notes": ["By their coarse meshes of k-points, the list's energies can be several meV off.", "The magnetic order is undecided, since the lowest states are too close to rank with confidence. One of them has opposed spins and no net moment, and the values are for another.", "This is the lowest state found from 13 collinear starts. The list's distances and energies, per Pu, are from rougher runs with fewer k-points, on the structure relaxed from parallel spins. With the full k-points, and relaxed only where that promised a gain, the best other state lies 0.2 meV per Pu higher. The list leaves out further states, from +114 up.", "It is a half-metal, with its gap in the minority spin. DFT can miss strong correlation in the 5f bands of plutonium, so the real states at the Fermi level may be quite different.", "Spin–orbit coupling takes the ground state's density of states at the Fermi level from 0.06 to 0.37 per eV per atom."]}}